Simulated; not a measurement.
{"fragment": "HN(CH3)2", "formula": "C2H7N", "face": "C54-TiSi₂(131)", "about": "Part of a network of reactions for the thermal atomic layer deposition of TiSi2 on itself. The slab was cut from the crystal at rev-vdW-DF2's lattice (a = 4.805, b = 8.267, c = 8.541 Å), and is 7.5 Å thick, with its lowest 50% of atoms held and Si and Ti outermost. In rev-vdW-DF2 its surface energy is 10% above that of the lowest face that was tried, (111), at chemical potentials midway between those of the film's equilibria with its two neighbouring solids. In rev-vdW-DF2's tests of this slab with Cl, CO and an adatom, a finer k-mesh than the energies' moved an energy of adsorption by up to 0.01 eV (0.8%), a wider cell (where the site was the same) by 0.008 eV (0.5%), and more held layers by 0.01 eV (0.7%), where the percentages are of those energies' mean size. By rev-vdW-DF2's static energies this ending would take up more Si even at the film's Si-poor limit, so a lone fragment here binds to a face that would probably be partly covered. The film is taken to be this form of the crystal, though it may grow in another, or be amorphous.", "method": "Plane-wave PAW DFT. rev-vdW-DF2 made the structures and vibrations, from starts that learned potentials proposed, and r²SCAN+rVV10, optB88-vdW and RPBE are single points on those structures. optB88-vdW is close kin to rev-vdW-DF2, so their agreement shows little, and RPBE has no dispersion, so it binds large fragments too weakly. A star marks what is adsorbed. Each fragment is alone in its cell on a clean face, where a film that grows is crowded and rough. Energies are electronic, with no zero-point energy unless they say so. The slab is Ti24Si48, with its lowest 36 atoms held, in a cell of 1.11 nm² by 25 Å, with a dipole correction. Its k-mesh is 2×2 shifted for structures and 3×3 shifted for energies, which are extrapolated from a Gaussian smearing of 0.2 eV. Each energy had a search for lower electronic states. rev-vdW-DF2's also tested for a magnet, and the other methods have spin only where it found one. Free molecules and solids were relaxed in rev-vdW-DF2 too, in cells and meshes of their own, and each method has one cutoff for them and the slab. Atoms count as bonded within 1.22 times the sum of their covalent radii plus 0.1 Å, and hollows of different stacking aren't told apart. Wavenumbers are with the slab held still, so by the reduced mass the stretch of a bond to one of its atoms is too low, by up to about half where that atom is much the lighter.", "search": "The learned potential PET-MAD relaxed 112 starts, which were made by docking it at random sites. It then tried 64 changes to the lowest. Another learned potential relaxed 144 more starts. DFT relaxed 4 of the proposed structures.", "known_errors": ["Against 9 binding energies of H, O and small molecules on Ru, Rh and Ir, derived from measurements, the mean absolute error was 0.33 eV (29% of the mean size) in rev-vdW-DF2, 0.49 (43%) in r²SCAN+rVV10, 0.33 (29%) in optB88-vdW and 0.29 (25%) in RPBE. In rev-vdW-DF2, all of them were too strong. RPBE's error is mostly that of NH₃ and two alkanes, which it binds too weakly or not at all. In rev-vdW-DF2, 7 differences between them of over 0.2 eV (0.61 on average) were 25% off, and 100% had the right sign. So rev-vdW-DF2 missed our pass mark (0.2 eV and 25%, with differences under 50% off and 85% right in sign). Trends between faces are barely tested. No measured case had a halogen, a precursor or a large ligand, or was on Mo or a compound.", "A random 75 early fragments were searched again, about three times as hard and from another seed. In rev-vdW-DF2 that found a state over 0.1 eV lower (3% of a mean formation energy) in 6 of them, by at most 0.8 eV. The larger ones among them had had about 50 to 65 starts on PET-MAD, where later ones have 112."], "adsorption_energy_eV": {"reaction": "HN(CH3)2(g) → HN(CH3)2*", "rev-vdW-DF2": -1.69, "r²SCAN+rVV10": -1.8, "optB88-vdW": -1.75, "RPBE": -0.93, "range": "0.87 eV, 56% of their mean size (0.11 eV without RPBE)", "signs": "agree"}, "formation_energy_eV": {"reaction": "2 CH4(g) + NH3(g) → HN(CH3)2* + 2 H2(g)", "rev-vdW-DF2": 0.2, "r²SCAN+rVV10": 0.31, "optB88-vdW": 0.13, "RPBE": 1.26, "range": "1.13 eV, 238% of their mean size (0.18 eV without RPBE)", "signs": "agree"}, "desorption": {"about": "Whole, by detailed balance with an ideal gas, assuming that every collision sticks with no barrier, on 15 sites a nm². It may react sooner. The adsorbate's atoms vibrate harmonically on a rigid slab, with imaginary modes and those under 50 cm⁻¹ raised to that, which understates the entropy of what is loosely bound.", "°C": [200, 300, 400], "rev-vdW-DF2_zero_point_change_on_adsorbing_eV": 0.07, "free_energy_of_adsorption_at_10_Pa_eV": {"rev-vdW-DF2": [-0.42, -0.18, 0.07], "r²SCAN+rVV10": [-0.53, -0.29, -0.04], "optB88-vdW": [-0.48, -0.23, 0.01], "RPBE": [0.33, 0.58, 0.82]}, "log10_rate_constant_per_s": {"rev-vdW-DF2": [-0.4, 2.5, 4.5], "r²SCAN+rVV10": [-1.6, 1.5, 3.7], "optB88-vdW": [-1.0, 2.0, 4.1], "RPBE": [7.6, 9.1, 10.2], "range": [9.2, 7.6, 6.5], "range_without_RPBE": [1.2, 1.0, 0.8]}}, "in_rev-vdW-DF2": {"bonded": "N to 1 Ti", "bonds_to_the_slab_Å": {"N5–Ti(s)": [2.24]}, "own_bonds_Å": {"C1–N5": 1.48, "N5–C7": 1.48}, "bader_charge_e": 0.01, "bader_charges_e": {"C1": 0.29, "N5": -1.04, "C7": 0.29}, "work_function_eV": {"clean": 4.38, "with_it": 3.61}, "d_band_centre_of_the_bonded_atoms_when_clean_eV": 0.95, "largest_move_of_a_slab_atom_Å": 0.1, "wavenumbers_cm-1": "39 56 65 166 184 235 245 336 424 870 958 996 1043 1093 1190 1224 1384 1391 1414 1431 1444 1448 1452 2914 2916 2996 2999 3027 3034 3302", "structure_Å": "C1 0.00 0.00 2.91; H2 0.20 -0.05 3.99; H3 0.63 0.77 2.45; H4 -1.05 0.27 2.75; N5 0.26 -1.31 2.26; H6 1.26 -1.52 2.36; C7 -0.50 -2.39 2.93; H8 -1.57 -2.24 2.76; H9 -0.21 -3.36 2.51; H10 -0.30 -2.39 4.02; Ti(s) 0.08 -1.42 0.03"}, "run_times": ["a search for a fragment's poses with the learned potential PET-MAD (82 atoms): 363 s on 16 vCPUs (AMD EPYC).", "relaxations with a learned potential, and not DFT (82 atoms): 25 s on one shared H100.", "rev-vdW-DF2 relaxation of a slab, 5 runs (72 to 82 atoms): 31 to 289 s each on 16 vCPUs (AMD EPYC, Intel Xeon).", "rev-vdW-DF2 single point on a slab, with a search for lower electronic states, 3 runs (72 to 82 atoms): 14 to 344 s each on 16 vCPUs (AMD EPYC).", "r²SCAN+rVV10 single point on a slab, with a search for lower electronic states, 2 runs (72 to 82 atoms): 104 to 111 s each on 16 vCPUs (AMD EPYC).", "optB88-vdW single point on a slab, with a search for lower electronic states, 2 runs (72 to 82 atoms): 31 to 44 s each on 16 vCPUs (AMD EPYC).", "RPBE single point on a slab, with a search for lower electronic states, 2 runs (72 to 82 atoms): 39 to 40 s each on 16 vCPUs (AMD EPYC, Intel Xeon).", "rev-vdW-DF2 force constants of an adsorbate by finite differences in the DFT code, 2 runs (82 atoms): 332 to 593 s each on 16 vCPUs (AMD EPYC, Intel Xeon)."]}